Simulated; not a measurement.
{"formula": "Ca2In2O5", "space_group": "Pnma", "property": "dielectric response", "method": {"name": "r²SCAN perturbation theory, at 0 K", "program": "dft", "known_error": "In our tests against measurements, in r²SCAN, electronic permittivities of main-group and closed-shell compounds were typically 4% too high (65 crystals), and static ones under 20 were 4% off (85, mostly measured at room temperature)."}, "notes": ["The indices and the reflectance, at normal incidence, hold well below the gap and above the vibrations, and the polarisability is by Clausius and Mossotti's relation. A single permittivity is a mean over directions, and the single index and the reflectance follow from the mean electronic permittivity. The principal indices are listed lowest first, and the birefringence is their spread.", "Tensors have x along a and y in the plane of a and b, and a Born tensor is that of the atom at its site's listed position, with a row for each direction of the field. An element's sites are numbered in the structure's order.", "The listed frequencies are harmonic, at Γ and transverse, with each degenerate set given once. Stability away from Γ wasn't calculated.", "The remaining notes are on the crystal's structure and ground state.", "The gap of an oxide of Zn, Cd, In or tetravalent Sn in r²SCAN is often half the real one."], "caution": "The crystal's structure or ground state is in some doubt; see the notes after the results.", "structure": {"cell": {"a": 5.847, "b": 15.05, "c": 5.807}, "sites": [["Ca", "8d", 0.0603, 0.1105, 0.4831], ["In", "4a", 0, 0, 0], ["In", "4c", 0.0748, 0.25, 0.9545], ["O", "4c", 0.4273, 0.25, 0.8801], ["O", "8d", 0.054, 0.6399, 0.8888], ["O", "8d", 0.1995, 0.5298, 0.3038]], "relaxed_in": "r²SCAN", "starting_structure": "a calculated one from the Materials Project"}, "values": {"static_permittivity": 13.0, "electronic_permittivity": 3.9, "ionic_permittivity": 9.08, "refractive_index": 1.97, "principal_refractive_indices": [1.955, 1.981, 1.986], "birefringence": 0.03, "reflectance_below_the_gap": 0.107, "electronic_polarisability_Å3_per_formula_unit": 15.0, "static_permittivity_tensor": [[13.3, 0, 0], [0, 13.9, 0], [0, 0, 11.8]], "electronic_permittivity_tensor": [[3.94, 0, 0], [0, 3.92, 0], [0, 0, 3.82]], "born_charges_e": [{"site": "Ca", "mean": 2.37, "tensor": [[2.4, -0.13, -0.24], [0.01, 2.28, -0.17], [-0.04, 0.01, 2.44]]}, {"site": "In1", "mean": 3.25, "tensor": [[3.28, 0, 0.21], [-0.16, 3.17, 0.27], [-0.08, -0.35, 3.3]]}, {"site": "In2", "mean": 2.96, "tensor": [[3.0, 0, 0.2], [0, 3.19, 0], [-0.18, 0, 2.71]]}, {"site": "O1", "mean": -2.16, "tensor": [[-2.45, 0, 0.4], [0, -2.02, 0], [0.35, 0, -2.0]]}, {"site": "O2", "mean": -2.16, "tensor": [[-1.87, 0.07, -0.08], [0.18, -2.57, -0.16], [-0.01, -0.2, -2.04]]}, {"site": "O3", "mean": -2.24, "tensor": [[-2.44, 0.05, -0.27], [0.07, -1.89, 0.03], [-0.27, 0.04, -2.4]]}], "infrared_active_frequencies_cm-1": [54, 83, 102, 107, 116, 118, 125, 148, 165, 171, 182, 184, 193, 195, 211, 216, 233, 234, 240, 263, 280, 301, 304, 307, 320, 339, 340, 345, 347, 361, 361, 387, 420, 422, 467, 498, 530, 531, 534, 553, 579, 612, 634], "permittivity_that_each_adds": [0.6, 0.9, 0.03, 0.15, 0.01, 0.06, 0.08, 0.01, 0.14, 0.0, 0.04, 0.04, 0.09, 0.01, 0.75, 0.11, 0.01, 0.13, 0.97, 0.0, 0.51, 0.01, 0.06, 1.6, 0.0, 0.1, 0.73, 0.51, 0.48, 0.05, 0.02, 0.15, 0.0, 0.09, 0.03, 0.06, 0.0, 0.15, 0.14, 0.05, 0.17, 0.0, 0.01], "other_optical_frequencies_cm-1": [66, 74, 76, 106, 107, 109, 134, 137, 141, 151, 162, 176, 177, 180, 193, 198, 204, 209, 209, 221, 224, 233, 235, 247, 249, 251, 254, 260, 262, 287, 290, 294, 309, 317, 318, 331, 338, 341, 345, 351, 356, 357, 366, 384, 389, 397, 401, 406, 413, 418, 446, 450, 498, 525, 540, 543, 575, 594, 631, 631, 633, 644], "highest_polar_longitudinal_frequency_cm-1": 646}, "ground_state": {"method": "r²SCAN", "program": "dft", "energy_above_hull_meV_per_atom": 70, "magnetic_order": "none"}, "notes_on_the_results": {"notes": ["Of the 9.08 that the ions add to the mean permittivity, 1.60 comes from the vibration at 307 cm⁻¹ (kinetic energy 76% O and 16% Ca), 0.97 from that at 240 cm⁻¹ (60% O and 32% In) and 0.90 from that at 83 cm⁻¹ (59% In, 25% Ca and 16% O). The lowest vibration that adds 0.1 or more is at 54 cm⁻¹ (53% In, 24% O and 23% Ca), and adds 0.60. The polar vibrations' mean frequency, weighted by what each adds and taken over inverse squares, is 141 cm⁻¹.", "The lowest optical vibration's kinetic energy is 53% In, 24% O and 23% Ca, and the highest one's 88% O.", "The structure's symmetry forbids piezoelectricity.", "The remaining notes are on the crystal's structure and ground state.", "Learned potentials relaxed some other structures of this formula and put them higher, and DFT didn't calculate them, so one may still be lower."]}, "run_times": {"this_property": ["r²SCAN DFPT Γ-point phonons, permittivity and Born charges with their ground state (36 atoms, 32 k-points, further k-points of its own for the field's response): 11 s on one H100 GPU."]}}